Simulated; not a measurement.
{"formula": "BiNbO4", "space_group": "Pnna", "property": "vacancy", "of": {"defect": "Bi vacancy", "charge": 0}, "method": {"name": "r²SCAN supercell, relaxed in a fixed cell", "program": "dft", "known_error": "In 25 pure metals the vacancy's energy was 0.3 eV from the measured one on average and up to 1.1 eV off, and five vacancies other than O's in compounds with a gap were 0.2 to 1.1 eV too low; no alloy or metallic compound was checked, and of magnetic compounds only two oxides, whose O vacancies were 0.3 and 0.9 eV too high."}, "notes": ["It is in a supercell of 96 atoms that repeats every 11.4 Å.", "In the compound the chemical potential of Bi is at most its element's, and wherever it is lower, the vacancy costs less by as much.", "Only the neutral defect was calculated, though in a crystal with a gap a charged one may cost less.", "The values leave out spin–orbit coupling.", "The remaining notes are on the crystal's structure and ground state.", "With spin–orbit coupling a gap in r²SCAN is usually too narrow, so it needn't be nearer the real one than the gap without."], "caution": "Some of these results are doubtful; see the notes after them.", "structure": {"cell": {"a": 5.71, "b": 11.728, "c": 5.016}, "sites": [["Bi", "4c", 0.25, 0, 0.2183], ["Nb", "4d", 0.6511, 0.25, 0.25], ["O", "8e", 0.0826, 0.0985, 0.914], ["O", "8e", 0.1429, 0.6943, 0.0041]], "relaxed_in": "r²SCAN", "starting_structure": "a measured one from the Crystallography Open Database"}, "values": {"formation_energy_with_its_atom_put_in_its_element_eV": 6.78, "the_same_with_no_atom_moved_eV": 9.4, "element_as": "rhombohedral Bi (space group R-3m)", "change_of_net_moment_muB": 1.0}, "ground_state": {"method": "r²SCAN", "program": "dft", "energy_above_hull_meV_per_atom": 0, "magnetic_order": "none"}, "notes_on_the_results": {"notes": ["Relaxing moves the nearest atoms: 4 O by between 0.27 Å inwards and 0.12 Å outwards. That counts only the distance from the site, and the whole move is up to 1.24 Å. The distances that shorten by 0.4 Å or more, to under 3.6 Å, are 1 O–O from 2.98 to 1.31 Å, 1 Bi–O from 2.74 to 2.28 Å, 1 Nb–O from 4.07 to 3.12 Å, 1 Bi–O from 4.04 to 3.14 Å and 1 O–O from 3.50 to 2.99 Å.", "The crystal's gap in r²SCAN is 3.47 eV, and the vacancy leaves 1.0 empty states in it, about 1.7 eV above the valence band. Its filled levels lie up to about 0.3 eV above the valence band.", "Many real oxides, nitrides and halides trap a hole on one or two anions beside a cation's vacancy, and a functional without exact exchange tends to spread it. So such a vacancy's empty levels may lie much deeper in the gap, and nothing here shows that it is a shallow acceptor.", "A learned potential (PET-OMat) gave DFT its first guess. It also pushed the atoms around this vacancy to look for other minima, and the lowest that it reached in that way led DFT to the form that counts. Such a search can miss a still lower one. Four further starting structures for DFT had a new bond between two of the vacancy's anions. Those gave no clearly lower form. Also relaxed: the same site from a starting structure with bonded anions, 0.09 eV higher (its largest move is O's 1.61 Å and its shortest new contact is O–O at 1.32 Å); the same site from a starting structure with bonded anions, 0.30 eV higher (its largest move is O's 1.68 Å, its shortest new contact is O–O at 1.33 Å and its highest filled level lies about 0.5 eV above the valence band); the same site from its first guess, 1.56 eV higher (its largest move is O's 0.54 Å and its shortest new contact is Bi–O at 2.25 Å).", "The remaining notes are on the crystal's structure and ground state.", "Without spin–orbit coupling, a wide gap in r²SCAN of an oxide of Bi is typically within about 10% of the measured edge of absorption."]}, "run_times": {"this_property": ["The learned potential PET-OMat, relaxations of a supercell with a vacancy (95 atoms, 1 defect position): 2.5 min on 16 vCPUs (AMD EPYC).", "r²SCAN relaxation in a fixed cell, 15 runs (6 k-points): from 44 s (96 atoms, 7 steps) to 4.0 min (95 atoms, spin-polarised, 12 steps) on 16 vCPUs (AMD EPYC), summing to 32 min.", "r²SCAN single point, 17 runs (95 atoms, spin-polarised): from 48 s (6 k-points) to 5.0 min (3×3×3 k-mesh) on 16 vCPUs, summing to 28 min.", "r²SCAN single point, 2 runs (24 atoms): 9 s (24 k-points) and 15 s (108 k-points) on 4 vCPUs (Intel Xeon 6975P-C).", "Together these used 17 vCPU-hours.", "Its runs, timed or not, include those on the perfect crystal, but not any shared ones behind its element's energy."]}}